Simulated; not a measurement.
{"formula": "Ti3AlN", "space_group": "C2/m", "property": "orbital make-up of the electronic states", "method": {"name": "r²SCAN, with Löwdin's projections of the states", "program": "our DFT code", "known_error": "In our tests on 61 crystals, our DFT code and VASP agreed within 0.05 eV on a centre and 1 point on a share nine times in ten, but another choice of orbitals often changes a share by 10 to 60% of itself, and typically moves a centre by 0.1 eV, or by 0.3 for an early metal's d and 0.7 for a metal's p."}, "notes": ["Our DFT code projects the states on free atoms' orbitals, made orthogonal by Löwdin's method, and our own script averages over energy, so counts and shares are approximate.", "A shell's centre is the mean energy of the middle 80% of its filled states, over all its element's atoms, and its marks are the means around their 10% and 90% points. Its count includes its share of the bonds, so a formally empty shell has one too.", "What a shell has below the lowest energy that is counted, as in the 2s bands of N, O and F, is left out, so its count can be short.", "Energies are from the Fermi level, and states are counted down to −12 eV. A shell may have gaps between its marks, so its centre is a mean and needn't be a level. Weight in a distant band can pull a mark far out, and the centre too.", "Densities of states are of both spins, and are converged to about 5%, except beside narrow peaks and in dips. Those at the Fermi level are averaged over about 0.1 eV, so beside a steep edge they take in its tail.", "The rest of the states lies in shells that aren't named, such as most elements' outer s, or in no orbital, as between the atoms. Most metals' empty p shells aren't projected on, so their neighbours' counts and shares take in part of that weight."], "caution": "The crystal's structure or ground state is in some doubt; see the notes after the results.", "values": {"filled_shells": {"Ti 3d": {"electrons_per_atom": 2.8, "centre_eV": -1.87, "lower_mark_eV": -5.5, "upper_mark_eV": -0.3}, "Al 3p": {"electrons_per_atom": 2.5, "centre_eV": -2.64, "lower_mark_eV": -5.7, "upper_mark_eV": -0.9}, "N 2p": {"electrons_per_atom": 4.1, "centre_eV": -5.39, "lower_mark_eV": -6.4, "upper_mark_eV": -4.1}}, "states_at_the_fermi_level_per_eV_per_atom": 0.43, "mean_states_per_eV_per_atom_in_ranges_from_the_fermi_level": {"−1.5 to 0 eV": 0.75, "−0.3 to 0 eV": 0.69, "0 to 0.3 eV": 0.44, "0 to 1.5 eV": 0.82}, "shares_at_the_fermi_level_percent": {"Ti 3d": 87, "Al 3p": 5, "N 2p": 2, "the rest": 6}, "states_at_the_fermi_level_per_eV_per_atom_of_its_element": {"Ti 3d": 0.62, "Al 3p": 0.11, "N 2p": 0.042}}, "structure": {"cell": {"a": 9.635, "b": 4.16, "c": 7.599, "beta": 113.77}, "sites": [["Ti", "4i", 0.109, 0, 0.1974], ["Ti", "4i", 0.1332, 0, 0.6659], ["Ti", "4i", 0.356, 0, 0.058], ["Al", "4i", 0.3917, 0, 0.5687], ["N", "4i", 0.1232, 0, 0.9319]], "relaxed_in": "r²SCAN", "starting_structure": "a calculated one from the Alexandria database"}, "ground_state": {"method": "r²SCAN", "program": "our DFT code", "energy_above_hull_meV_per_atom": 71, "magnetic_order": "none"}, "notes_on_the_results": {"notes": ["Within 1.5 eV of the Fermi level the density of states, per eV and atom and averaged over about 0.1 eV, is highest (1.16) at +1.15 eV. Within 1.5 eV of the Fermi level it is lowest (0.40) at +0.05 eV.", "The remaining notes are on the crystal's structure and ground state.", "The crystal lies 71 meV per atom above another structure of this formula, one built by analogy with a form of Hf₃AlN, in space group Cmcm.", "Another structure of this formula, one from the Materials Project in space group Pm-3m, lies 16 meV per atom below the crystal."]}, "run_times": {"this_property": ["Our DFT code, r²SCAN single point with density of states (10 atoms, 10×10×10 k-mesh, 18×18×18 k-mesh for the density of states): 68 s on 16 vCPUs (AMD EPYC)."]}}